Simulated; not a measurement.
{"formula": "LiSr3SbO6", "space_group": "R-3c", "property": "Seebeck coefficient against doping and temperature", "of": {"carriers": "electrons"}, "method": {"name": "Boltzmann equation at a constant relaxation time, on HSE06's bands with spin–orbit coupling, as our own script fitted them to its levels and r²SCAN's", "program": "The DFT code and BoltzTraP2 26.3.1", "known_error": "In our only tests with gaps over 1 eV in r²SCAN, on three oxides and TiCoSb, whose gaps reach 2.2 eV, it fell short of all 14 measured coefficients, typically by a third."}, "notes": ["BoltzTraP2 interpolated the bands from 118 k-points that symmetry leaves distinct, and misses further points near the edges by about 2 meV.", "Each mass is that of one parabolic band with as many electrons and the same conductivity or Seebeck coefficient.", "The values without an axis are for grains of all orientations side by side.", "While one sign of carrier conducts, the coefficient depends on how the relaxation time changes with energy, and not on its length. The second set of values has scattering in proportion to the density of states, which in doped crystals missed measurements by more, nearly always falling short, and sometimes had the wrong sign.", "The highest power factor is sought among the dopings of 10¹⁷ to 10²¹ per cm³ that give the coefficient the carriers' own sign, and leave the Fermi level within 0.5 eV of the gap.", "Doping only moves the Fermi level in the static crystal's bands, which is crude at 10²¹ per cm³. Phonon drag and polarons are left out, and whether the crystal can be so doped or so heated isn't calculated.", "The remaining notes are on the crystal's structure and ground state.", "The gap in r²SCAN is typically 20 to 30% too narrow, by our tests."], "caution": "Some of these results are doubtful; see the notes after them.", "values": {"net_doping_per_cm3": [1e+18, 1e+19, 1e+20, 1e+21], "seebeck_coefficient_microvolt_per_K": {"300 K": [-378, -190, -58, null], "600 K": [-469, -274, -107, null], "900 K": [-523, -326, -147, null]}, "seebeck_coefficient_with_scattering_by_density_of_states_microvolt_per_K": {"300 K": [-327, -148, -35, null], "600 K": [-419, -226, -71, null], "900 K": [-471, -276, -103, null]}, "seebeck_coefficient_by_axis_microvolt_per_K": {"a": {"300 K": [-378, -190, -57, null], "600 K": [-468, -274, -107, null], "900 K": [-522, -326, -146, null]}, "c": {"300 K": [-379, -191, -58, null], "600 K": [-470, -275, -108, null], "900 K": [-524, -328, -148, null]}}, "conductivity_over_relaxation_time_1e18_per_ohm_m_s": {"300 K": [0.068, 0.67, 6.3, null], "600 K": [0.065, 0.65, 6.2, null], "900 K": [0.063, 0.63, 6.0, null]}, "conductivity_over_relaxation_time_by_axis_1e18_per_ohm_m_s": {"a": {"300 K": [0.066, 0.65, 6.1, null], "600 K": [0.063, 0.63, 6.0, null], "900 K": [0.061, 0.61, 5.8, null]}, "c": {"300 K": [0.071, 0.7, 6.7, null], "600 K": [0.069, 0.68, 6.6, null], "900 K": [0.067, 0.67, 6.4, null]}}, "fermi_level_above_the_conduction_band_bottom_eV": {"300 K": [-0.05, 0.02, 0.18, null], "600 K": [-0.15, -0.02, 0.17, null], "900 K": [-0.28, -0.09, 0.15, null]}, "conductivity_mass_in_electron_masses": {"300 K": [0.42, 0.42, 0.45, null], "600 K": [0.43, 0.43, 0.46, null], "900 K": [0.45, 0.45, 0.47, null]}, "seebeck_mass_in_electron_masses": {"300 K": [0.41, 0.41, 0.42, null], "600 K": [0.41, 0.41, 0.42, null], "900 K": [0.42, 0.42, 0.42, null]}, "highest_power_factor_over_relaxation_time_1e10_W_per_m_K2_s": {"300 K": 2.6, "600 K": 7.3, "900 K": 13}, "doping_at_that_power_factor_per_cm3": {"300 K": 2e+19, "600 K": 6e+19, "900 K": 1e+20}, "seebeck_coefficient_at_that_power_factor_microvolt_per_K": {"300 K": -131, "600 K": -136, "900 K": -139}, "gap_of_these_bands_eV": 5.06}, "structure": {"cell": {"a": 9.785, "c": 11.204}, "sites": [["Li", "6a", 0, 0, 0.25], ["Sr", "18e", 0.3517, 0, 0.25], ["Sb", "6b", 0, 0, 0], ["O", "36f", 0.0236, 0.1757, 0.3953]], "relaxed_in": "r²SCAN", "starting_structure": "a calculated one from the Materials Project"}, "ground_state": {"method": "r²SCAN", "program": "dft", "energy_above_hull_meV_per_atom": 0, "magnetic_order": "none"}, "notes_on_the_results": {"notes": ["The bands are r²SCAN's, corrected by a fit to HSE06's own levels at 36 k-points. Near the edges the fit misses a point that is left out of it by about 3 meV, on average.", "The bands have a gap of 5.06 eV, against a gap of 4.06 eV in r²SCAN with spin–orbit coupling.", "Within 0.3 eV of their bottom, the conduction bands have minima at Γ (one valley).", "A null Seebeck coefficient at one doping is where the Fermi level would lie over 0.5 eV beyond the gap, which wasn't calculated."]}, "run_times": {"this_property": ["r²SCAN+SOC single point with band energies, 5 runs (22 atoms, 32 k-points): from 13 s (bands at 6 k-points) to 58 s (bands at 57 k-points) on 16 vCPUs (Intel Xeon), summing to 2.9 min.", "Gaussian-process model of a hybrid's correction to the bands, 3 runs: 1 s each on 4 vCPUs (AMD EPYC), summing to 3 s.", "HSE06+SOC single point with band energies, 5 runs (22 atoms, 3×3×3 k-mesh, bands at 6 k-points, light settings): 2.3 to 4.2 min each on 32 vCPUs (Intel Xeon), summing to 16 min.", "BoltzTraP2, band interpolation and Boltzmann transport (22 atoms, 18 bands, 118 irreducible k-points): 3 s on 4 vCPUs (AMD EPYC).", "BoltzTraP2, band interpolation and search for valleys (22 atoms, 18 bands, 118 irreducible k-points): 2 s on 4 vCPUs (AMD EPYC).", "Together these used 9.3 vCPU-hours."]}}